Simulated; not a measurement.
{"molecule": "Ni(OH)(hfac)", "what": "The cross section and rate for the ionisation of (hexafluoroacetylacetonato)(hydroxo)nickel by electrons, with its polarisability, in the gas", "formula": "C5H2F6NiO3", "ligands": {"OH": "hydroxo", "hfac": "hexafluoroacetylacetonato"}, "about": "Each species is calculated as one molecule in vacuum, in its lowest form found. Molecules are chosen to fill series, and some have never been made.", "series": ["The ions of M(OH)(hfac), in the gas", "The ions of Ni(OH)X, in the gas"], "method": {"structure": "The lowest form found of the neutral, a triplet, from starts that the learned potential OrbMol-v2 proposed. It was relaxed in ωB97X-D3(BJ), in PySCF.", "cross_section": "The binary-encounter-Bethe (BEB) model of Kim and Rudd (Phys. Rev. A 50, 3954), a formula with no fitted constant, on the binding and kinetic energies of Hartree–Fock orbitals from PySCF 2.15.1. Those are in def2-TZVP. The level with the largest share (98%) of the orbital that ωB97X-D3(BJ)'s ion lacks is moved to ωB97M-V's vertical ionisation energy, as is any that lies above that, and the others keep Hartree–Fock's energies, which are often too deep. The rates depend strongly on those levels, so they're rougher than the peak. It's the total over all the ions that a collision gives, but leaves out excitation followed by autoionisation. Orbitals of like energies are listed together. Atoms beyond Ne have that basis uncontracted, and SBKJC core potentials, after Huo and Kim (Chem. Phys. Lett. 319, 576). Ionisation from those cores is left out.", "on_G₀W₀'s_levels": "The same sum, on ωB97X-D3(BJ)'s orbitals in that basis, with their binding energies from PySCF's G₀W₀ (density-fitted, by analytic continuation), and with no level moved. Each estimates a band of the photoelectron spectrum, without spin–orbit coupling, though beyond about 20 eV a real band often breaks up into satellites. Levels that DFT puts deeper than 40 eV only keep DFT's energies, and are marked so. A level's make-up is Löwdin's, in the free atoms' orbitals. Each spin has levels of its own, which only roughly stand for the ion's multiplets.", "dipole_and_polarisability": "ωB97M-V without its VV10 term, in PySCF, with all electrons in x2c-TZVPPall and diffuse functions. The polarisability is the electronic part alone, from the dipole in small static fields."}, "checks_against_measurements": ["On 1 measured peak cross section of a transition metal's compound, BEB on Hartree–Fock's levels is off by 0.30 Å² (2.0%), but that is too few to judge. BEB on G₀W₀'s levels is off by 9.7%.", "The rates, and the cross sections away from the peak, aren't checked.", "On 23 measured first photoelectron bands of transition metals' compounds (mostly closed shells), G₀W₀ is off by a mean of 0.25 eV (2.6%) and at most 0.7 eV, which passes the limit of 5% that was set beforehand. Their deeper levels aren't checked.", "On 16 measured polarisabilities (of hydrides, halides, three metallocenes and OsO4), ωB97M-V is off by a mean of 0.31 Å³ (3.6%), which passes the limit of 6% that was set beforehand, as do its trends. It had no case like this one, so this counts as unchecked."], "doubts": ["Some of these results are doubtful; see the notes after them."], "vertical_ionisation_energy_eV": {"ωB97M-V": 10.16, "PBE0-D3(BJ)": 10.04, "r²SCAN-D4": 9.28, "B2GP-PLYP-D3(BJ)": 10.36}, "Hartree–Fock_orbitals_[binding_eV,kinetic_eV,electrons]": [[11.0, 41.2, 2, "moved to the ionisation energy"], [12.3, 57.1, 1], [12.5, 67.2, 1], [12.5, 78.2, 1], [12.8, 69.2, 1], [13.6, 69.4, 2], [14.7, 92.3, 1], [14.9, 70.6, 1], [15.7, 100.4, 2], [16.0, 88.8, 1], [16.1, 65.3, 1], [16.7, 139.7, 1], [17.1, 66.4, 1], [17.3, 57.1, 1], [17.3, 107.1, 2], [17.5, 76.5, 1], [17.6, 134.0, 1], [17.7, 98.5, 1], [18.5, 96.7, 6], [18.9, 90.2, 7], [18.9, 121.6, 1], [19.0, 102.0, 1], [19.4, 150.4, 1], [19.5, 112.3, 1], [19.5, 232.0, 1], [19.8, 81.3, 2], [20.1, 84.3, 4], [20.1, 97.6, 2], [20.5, 71.2, 1], [20.6, 184.8, 1], [21.6, 240.2, 1], [21.8, 66.1, 2], [21.8, 83.1, 2], [22.4, 148.8, 1], [23.2, 75.6, 8], [24.3, 61.4, 2], [25.3, 70.3, 2], [27.6, 68.5, 2], [28.8, 63.9, 2], [30.7, 49.9, 2], [34.3, 73.9, 2], [39.5, 71.0, 4], [45.2, 105.0, 8], [47.8, 91.1, 4], [86.7, 125.6, 3], [93.8, 127.5, 3], [133.3, 66.2, 1], [139.3, 66.9, 1], [309.3, 436.0, 6], [314.1, 436.5, 4], [560.0, 794.4, 6], [717.4, 1013.4, 12]], "BEB_cross_section_Å²": {"12 eV": 0.204, "15 eV": 0.831, "20 eV": 2.58, "30 eV": 7.73, "50 eV": 14.1, "70 eV": 17.0, "100 eV": 18.5, "200 eV": 17.2, "500 eV": 11.6, "1000 eV": 7.46}, "its_peak": {"eV": 117, "Å²": 18.6}, "BEB_rate_coefficient_for_Maxwellian_electrons_m³_per_s": {"kT = 2 eV": {"value": 1.4e-16, "with_the_methods'_highest_and_lowest_ionisation_energies": [1.3e-16, 2.1e-16]}, "kT = 3 eV": {"value": 1.3e-15, "with_the_methods'_highest_and_lowest_ionisation_energies": [1.3e-15, 1.7e-15]}, "kT = 5 eV": {"value": 1.1e-14, "with_the_methods'_highest_and_lowest_ionisation_energies": [1.1e-14, 1.2e-14]}, "kT = 10 eV": {"value": 7.7e-14, "with_the_methods'_highest_and_lowest_ionisation_energies": [7.6e-14, 8.1e-14]}}, "on_G₀W₀'s_levels": {"G₀W₀_levels_[binding_eV,kinetic_eV,electrons,make-up]": [[10.3, 57.0, 1, "50% C 2p, 44% O 2p"], [10.4, 47.2, 1, "55% C 2p, 40% O 2p"], [10.6, 119.1, 1, "63% O 2p, 20% Ni 3d"], [11.3, 101.5, 1, "66% O 2p, 23% Ni 3d"], [11.4, 78.3, 2, "82% O 2p"], [11.4, 137.5, 1, "39% O 2p, 38% Ni 3d"], [11.5, 162.4, 1, "51% Ni 3d, 31% O 2p"], [11.5, 219.9, 1, "90% Ni 3d"], [11.9, 71.9, 1, "74% O 2p"], [12.3, 136.3, 1, "44% O 2p, 34% Ni 3d"], [12.4, 146.7, 1, "49% Ni 3d, 35% O 2p"], [12.9, 214.7, 1, "82% Ni 3d"], [13.0, 181.3, 1, "62% Ni 3d, 20% O 2p"], [13.1, 98.6, 1, "50% O 2p, 20% Ni 3d"], [13.4, 176.1, 1, "61% Ni 3d, 22% O 2p"], [14.4, 120.7, 1, "37% O 2p, 31% Ni 3d"], [14.5, 133.7, 1, "33% Ni 3d, 31% F 2p"], [14.6, 73.3, 1, "52% O 2p, 25% F 2p"], [15.2, 107.5, 1, "47% F 2p, 22% O 2p"], [15.2, 114.3, 1, "36% O 2p, 26% F 2p"], [15.3, 76.4, 2, "52% F 2p"], [15.6, 83.1, 2, "68% F 2p"], [15.7, 95.7, 4, "96% F 2p"], [15.7, 142.3, 1, "61% F 2p, 35% Ni 3d"], [16.3, 88.3, 7, "79% F 2p"], [16.4, 67.9, 1, "53% F 2p, 25% C 2p"], [16.5, 71.7, 1, "42% O 2p"], [16.9, 74.3, 1, "52% F 2p"], [17.1, 66.2, 1, "30% F 2p, 30% O 2p"], [17.2, 77.8, 1, "39% O 2p"], [17.3, 74.0, 2, "70% F 2p"], [17.3, 85.0, 6, "84% F 2p"], [17.8, 63.2, 1, "45% O 2p, 29% C 2p"], [18.1, 79.7, 1, "34% O 2p, 33% C 2p"], [19.0, 62.9, 1, "35% C 2p, 34% F 2p"], [19.0, 66.9, 1, "33% F 2p, 29% C 2p"], [19.1, 60.5, 2, "40% O 2p"], [20.8, 76.0, 8, "70% F 2p"], [21.5, 61.4, 2, "43% F 2p, 36% C 2p"], [22.5, 72.3, 2, "48% F 2p, 22% C 2p"], [24.2, 70.2, 2, "34% F 2p, 22% C 2p"], [25.1, 64.6, 2, "30% C 2p, 26% C 2s"], [26.1, 51.0, 2, "48% C 2s, 30% C 2p"], [30.1, 74.9, 2, "77% O 2s"], [33.3, 71.9, 4, "57% O 2s"], [38.6, 105.4, 8, "81% F 2s"], [40.2, 89.3, 4, "68% F 2s, 21% C 2s", "DFT's"], [75.0, 125.2, 3, "100% Ni 3p", "DFT's"], [77.8, 126.5, 3, "100% Ni 3p", "DFT's"], [116.0, 65.9, 1, "99% Ni 3s", "DFT's"], [118.7, 66.4, 1, "99% Ni 3s", "DFT's"], [282.7, 435.4, 6, "99% C 1s", "DFT's"], [287.2, 435.9, 4, "100% C 1s", "DFT's"], [523.9, 793.8, 6, "100% O 1s", "DFT's"], [675.4, 1012.8, 12, "100% F 1s", "DFT's"]], "BEB_cross_section_Å²": {"12 eV": 0.249, "15 eV": 1.21, "20 eV": 4.21, "30 eV": 10.8, "50 eV": 18.2, "70 eV": 21.3, "100 eV": 22.8, "200 eV": 20.9, "500 eV": 13.9, "1000 eV": 8.92}, "its_peak": {"eV": 111, "Å²": 22.9}, "BEB_rate_coefficient_for_Maxwellian_electrons_m³_per_s": {"kT = 2 eV": 1.9e-16, "kT = 3 eV": 2e-15, "kT = 5 eV": 1.6e-14, "kT = 10 eV": 1.1e-13}, "agreement": "Its first level, at 10.34 eV, is 2% above ωB97M-V's vertical ionisation energy without its spin–orbit shift. Its peak is 23% above that on Hartree–Fock's levels, and its rate at kT = 3 eV is 49% above theirs."}, "in_ωB97M-V": {"dipole_moment_D": 1.07, "mean_polarisability_Å³": 15.5}, "atoms_in_ωB97X-D3(BJ)_Å": "Ni 0.000 0.000 0.000; O -1.151 -1.250 0.400; H -1.357 -1.953 -0.225; F 0.789 -0.060 -4.592; C 1.889 -0.060 -3.827; F 2.805 0.725 -4.414; F 2.375 -1.308 -3.783; C 1.533 0.416 -2.397; O 0.686 -0.307 -1.826; C 2.163 1.569 -1.887; C 1.877 2.038 -0.609; C 2.589 3.306 -0.091; F 3.273 3.022 1.026; F 3.450 3.812 -0.988; F 1.684 4.252 0.196; O 1.070 1.546 0.237; H 2.885 2.101 -2.502", "notes_on_the_results": {"doubts": ["In ωB97M-V, Ni(OH)(hfac)⁺ at the neutral's structure is a mixture of spins (⟨S²⟩ is 1.72, against 0.75 for a pure doublet), and no energy is corrected for that.", "In r²SCAN-D4, Ni(OH)(hfac)⁺ at the neutral's structure slid away from the electronic state that it started in."]}, "run_times": ["ωB97X-D3(BJ) relaxations of a neutral species, with its vibrations, and its single points in four functionals and with spin–orbit coupling, and its ions at that structure, its Hartree–Fock orbitals and its dipole in small fields, in PySCF (17 atoms): 4,824 s on 16 vCPUs (AMD EPYC).", "ωB97X-D3(BJ) single points of a neutral and its cation, with the neutral's Hartree–Fock orbitals and G0W0 levels, in PySCF (17 atoms): 781 s on 16 vCPUs (Intel Xeon)."]}